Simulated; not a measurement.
{"formula": "ScMgAgAl", "space_group": "F-43m", "property": "orbital make-up of the electronic states", "method": {"name": "r²SCAN, with Löwdin's projections of the states", "program": "our DFT code", "known_error": "In our tests on 61 crystals, our DFT code and VASP agreed within 0.05 eV on a centre and 1 point on a share nine times in ten, but another choice of orbitals often changes a share by 10 to 60% of itself, and typically moves a centre by 0.1 eV, or by 0.3 for an early metal's d and 0.7 for a metal's p."}, "notes": ["Our DFT code projects the states on free atoms' orbitals, made orthogonal by Löwdin's method, and our own script averages over energy, so counts and shares are approximate.", "A shell's centre is the mean energy of the middle 80% of its filled states, over all its element's atoms, and its marks are the means around their 10% and 90% points. Its count includes its share of the bonds, so a formally empty shell has one too.", "Energies are from the Fermi level, and states are counted down to −12 eV, or −17 for Sc 3d and Al 3p. A shell may have gaps between its marks, so its centre is a mean and needn't be a level. Weight in a distant band can pull a mark far out, and the centre too.", "Densities of states are of both spins, and are converged to about 5%, except beside narrow peaks and in dips. Those at the Fermi level are averaged over about 0.1 eV, so beside a steep edge they take in its tail.", "The rest of the states lies in shells that aren't named, such as most elements' outer s, or in no orbital, as between the atoms. Most metals' empty p shells aren't projected on, so their neighbours' counts and shares take in part of that weight.", "The d shell of Sc is wide enough to take in part of the neighbours' states, so its weight in the filled states and at the Fermi level can be too high."], "structure": {"cell": {"a": 6.712}, "sites": [["Sc", "4a", 0, 0, 0], ["Mg", "4b", 0.5, 0.5, 0.5], ["Ag", "4c", 0.25, 0.25, 0.25], ["Al", "4d", 0.75, 0.75, 0.75]], "relaxed_in": "r²SCAN", "starting_structure": "a calculated one from the Alexandria database"}, "values": {"filled_shells": {"Sc 3d": {"electrons_per_atom": 2.1, "centre_eV": -1.85, "lower_mark_eV": -5.2, "upper_mark_eV": -0.4}, "Ag 4d": {"electrons_per_atom": 9.8, "centre_eV": -5.46, "lower_mark_eV": -5.9, "upper_mark_eV": -4.8}, "Al 3p": {"electrons_per_atom": 3.1, "centre_eV": -2.5, "lower_mark_eV": -5.4, "upper_mark_eV": -0.7}}, "states_at_the_fermi_level_per_eV_per_atom": 0.35, "mean_states_per_eV_per_atom_in_ranges_from_the_fermi_level": {"−1.5 to 0 eV": 0.45, "−0.3 to 0 eV": 0.3, "0 to 0.3 eV": 0.5, "0 to 1.5 eV": 0.74}, "shares_at_the_fermi_level_percent": {"Sc 3d": 50, "Al 3p": 23, "Ag 4d": 4, "the rest": 23}, "states_at_the_fermi_level_per_eV_per_atom_of_its_element": {"Sc 3d": 0.7, "Ag 4d": 0.051, "Al 3p": 0.32}}, "ground_state": {"method": "r²SCAN", "program": "our DFT code", "energy_above_hull_meV_per_atom": 64, "magnetic_order": "none"}, "notes_on_the_results": {"notes": ["Within 1.5 eV of the Fermi level the density of states, per eV and atom and averaged over about 0.1 eV, is highest (2.00) at +1.30 eV. It stays above half of that from +1.12 to +1.48 eV. Within 1.5 eV of the Fermi level it is lowest (0.21) at +0.50 eV."]}, "run_times": {"this_property": ["Our DFT code, r²SCAN single point with density of states (4 atoms, 9×9×9 k-mesh, 17×17×17 k-mesh for the density of states): 10 s on 4 vCPUs (AMD EPYC)."]}}